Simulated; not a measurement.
{"formula": "EuIrTlH6", "space_group": "F-43m", "property": "refractive index and optical absorption", "method": {"name": "r²SCAN by independent particles, moved to HSE06's gap, without excitons, local fields, phonons or spin–orbit coupling", "program": "dft", "known_error": "In our test on PbTe, whose gap spin–orbit coupling nearly closes, this method falsely made it a solar cell of 28% efficiency."}, "notes": ["Spin–orbit coupling, which is left out, may change the gap and this spectrum.", "The onsets share the error of HSE06's gap. In our tests on three rock-salt chalcogenides of divalent europium, HSE06's gap was 1 to 1.5 eV narrower than the measured one, and we have no test on its other compounds.", "The remaining notes are on the crystal's structure and ground state.", "r²SCAN can make the volume of a compound of divalent Eu 5% too small.", "r²SCAN puts europium's filled 4f states too high, so the real gap may be much wider than r²SCAN's.", "With spin–orbit coupling a gap in r²SCAN is usually too narrow, so it needn't be nearer the real one than the gap without.", "r²SCAN can choose the wrong magnetic order, or give one to a crystal that really has none."], "caution": "Some of these results are doubtful; see the notes after them.", "structure": {"cell": {"a": 7.749}, "sites": [["Eu", "4a", 0, 0, 0], ["Ir", "4c", 0.25, 0.25, 0.25], ["Tl", "4b", 0.5, 0.5, 0.5], ["H", "24g", 0.0335, 0.25, 0.25]], "relaxed_in": "r²SCAN", "starting_structure": "a calculated one, made by putting other elements into a structure from the Materials Project or the Crystallography Open Database and relaxing it with the learned potential PET-OMat"}, "values": {"refractive_index_at_long_wavelengths": 2.24, "electronic_permittivity": 5.04, "refractive_index_at_589_nm": 2.58, "abbe_number": null, "onset_of_direct_absorption_at_1_per_μm_eV": 2.13, "onset_above_band_gap_eV": 0.04, "onset_of_direct_absorption_at_10_per_μm_eV": 3.3, "direct_absorption_at_589_nm_per_μm": 0, "efficiency_of_an_ideal_solar_cell_0.5_μm_thick_by_direct_absorption_percent": 19.5}, "ground_state": {"method": "r²SCAN", "program": "dft", "energy_above_hull_meV_per_atom": 26, "magnetic_order": "ferromagnetic"}, "notes_on_the_results": {"notes": ["Spin–orbit coupling takes much of r²SCAN's gap, so this spectrum, which lacks it, may be far from the real one.", "Every transition is moved up by 1.88 eV, which makes the least direct gap 2.13 eV, as in HSE06. The band gap in HSE06 is 2.08 eV, and without phonons nothing is absorbed between the two.", "The transition across r²SCAN's least direct gap, at X, is weak: its Kane energy 2|p|²/m is 0.09 eV, as a mean over polarisations. That is summed over the 4 transitions within about 0.03 eV of the lowest. No transition at that point up to 3.0 eV higher has a mean Kane energy of 1 eV.", "Up to 9 eV, the mean ε₂, smoothed by 0.1 eV, has peaks of 1.2 at 2.3 eV, 1.3 at 3.3 eV, 1.7 at 4.5 eV and 9.1 at 7.2 eV.", "The index doesn't rise from 656 nm to 486, where it is 2.39 and 2.34, so it has no Abbe number.", "Sunlight (AM1.5G) offers 12.8 mA/cm² above the band gap of 2.08 eV, of which a film 500 nm thick on a mirror, with no reflection at its front, absorbs 11.9. With only the radiative loss of a perfect absorber with that gap, a film's efficiency would be 19.5%. That is as uncertain as the absorption near the edge.", "The shift exceeds the gap that it corrects, so the strength of the absorption near the edge is uncertain. Where that absorption is strong, the index is uncertain too, even at long wavelengths. In a magnet one shift for all transitions is crude, and those within an ion's own shell, which colour many such crystals, are missing. With Tl, spin–orbit coupling could lower the edge by anything from almost nothing to about 1.2 eV, and no value from this spectrum is corrected for that. If p, d or f levels of Ir and Tl form a band edge, spin–orbit coupling mixes them, which can brighten a weak or forbidden transition, though not one that parity forbids. r²SCAN misplaces the f levels of Eu, so the transitions from or to them are unreliable."]}, "run_times": {"this_property": ["HSE06 single point (9 atoms, 4×4×4 k-mesh, spin-polarised): 10 s on 16 vCPUs (Intel Xeon).", "r²SCAN single point with independent-particle optics (9 atoms, 8×8×8 k-mesh, 74 bands, k·p interpolation between the k-points, spin-polarised): 68 s on 4 vCPUs (Intel Xeon).", "r²SCAN single point with independent-particle optics (9 atoms, 8×8×8 k-mesh, 1 k-point for the optics, 28 empty bands, spin-polarised): 56 s on 4 vCPUs (Intel Xeon).", "Together these used 11 vCPU-minutes."]}}